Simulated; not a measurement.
{"title": "GeH₃C₄H₉(g) → GeH₂C₄H₉* + H*, at the two atoms of one dimer (bare Si and bare Si) on otherwise Cl-covered Si(001)-2×1", "sort": "dissociative adsorption", "process": "epitaxy on Si from the vapour, or its doping, pretreatment or contamination", "equation": "GeH₃C₄H₉(g) → GeH₂C₄H₉* + H*", "surface": "Cl-covered Si(001)-2×1: rows of dimers, eight to a cell. Each dangling bond bears Cl, except at the reacting site. The site is the two atoms of one dimer (Si and Si), which are bare. What it costs to uncover a site isn't counted. In the equation, * marks a group on the surface.", "molecules": ["isobutylgermane"], "series": [{"series": "dissociative adsorption, as the reaction changes (crystal: Si; face: (001)-2×1; cover of the other sites: Cl; at the two atoms of one dimer (bare Si and bare Si))", "what_changes": "the reaction", "here": "GeH₃C₄H₉(g) → GeH₂C₄H₉* + H*"}, {"series": "dissociative adsorption, as the cover of the other sites changes (reaction: GeH₃C₄H₉(g) → GeH₂C₄H₉* + H*; crystal: Si; face: (001)-2×1; at the two atoms of one dimer (bare Si and bare Si))", "what_changes": "the cover of the other sites", "here": "Cl"}], "method": {"slab": "The slab has 7 atomic layers, and was built at the bulk's r²SCAN+rVV10 lattice constants. Its lowest two layers are held, as is the underside's ending of H. The top's reconstruction and cover were chosen, and weren't tested against others. For this record DFT relaxed all but the 64 held atoms of the slab's 158 (Si₁₁₂H₃₂Cl₁₄), in a periodic cell of 15.37 by 15.37 Å at 90° (2.36 nm²) that is 30 Å high.", "dft": "Plane-wave PAW DFT in our DFT code, with a cutoff of 510 eV (around which the plane waves fade out), the single k-point (0.25, 0.25), Gaussian smearing of 0.02 eV and a dipole correction. Each gas is one molecule in a box, at the same cutoff. Structures were converged on r²SCAN+rVV10's own forces, to 0.03 eV/Å unless a doubt says otherwise, by our optimiser, in which a learned potential only chooses the next point. Each energy is then a single point with a search for lower electronic states, magnetic ones included. The values in HSE06-D3(BJ), rev-vdW-DF2 and RPBE are such single points on r²SCAN+rVV10's structures, and not those methods' own minima or saddles. RPBE has no dispersion term, so can put a state that dispersion binds, as it does a large adsorbed molecule, far too high.", "search": "Paths were searched with the potential PET-MAD (PET-MAD-S 1.6, learned from r²SCAN without spin), with D3(BJ) added. From 2 choices of reacting atoms it relaxed 112 poses with the bonds half made, tried to climb from 22 of them to saddles, and drove the bonds from 10 other starts, and found 9 paths, repeats included. 5 of the lowest paths were then tried in DFT. The record gives one that runs downhill from the gas if there is one, and otherwise the lowest, preferring those without side reactions. Each saddle has a negative curvature in DFT, and was followed down on both sides. A lower path, or another reaction altogether, may exist. Any barrier between the gas and the path's start wasn't searched for in DFT.", "clusters": "A value “on a cluster” is the slab's in HSE06-D3(BJ), plus the named method's less HSE06-D3(BJ)'s on C4H24GeSi9, which is cut from each structure around the reacting atoms, with H on its 12 cut bonds. A gas is its own cluster. Those runs are our DFT code's, all-electron and scalar-relativistic, with the functionals in x2c-TZVPPall with added diffuse functions, and with no counterpoise correction. Whatever the cluster leaves out, such as most of a molecule's binding by dispersion, stays the hybrid's. As a test of the cut, the change from r²SCAN+rVV10 to HSE06-D3(BJ) in the barrier differs by 0.02 eV between cluster and slab, or 6% of that value.", "zero_point_terms": "They are harmonic, from the vibrations of 13 atoms at and around the reacting bonds, with all the others held. Each is for r²SCAN+rVV10's own states, and needn't suit a method whose value is between others. None is given for a value whose free molecule isn't wholly among those atoms.", "warnings": "The optimiser's points go through the program's interface for dynamics, which can warn of a trajectory's energy whenever the search jumps to an unrelated structure. A real change of electronic state at a given structure shows against its single point, and is then listed as a doubt."}, "known_errors": ["This sort of step missed our check against measurements. Against 3 measured activation energies of hydrides' and HCl's sticking on Si(001) and Ge(001), with zero-point terms added and the lowest of our mechanisms for each, r²SCAN+rVV10 was off by 0.33 eV on average (98% of their mean size), and too low in each. On the same structures the error was 0.26 eV (77%) in HSE06-D3(BJ), 0.21 eV (62%) in rev-vdW-DF2, 0.19 eV (57%) in RPBE. An apparent activation energy of sticking is only a rough measure of the saddle's energy from the gas.", "In 94 random steps of this kind, a second search with two to four times the tries found a path more than 0.1 eV lower, or one with no barrier, in 6, where barriers averaged 1.0 eV. Six slower ones hadn't ended, and neither search can find a mechanism that wasn't among its routes.", "On our structures, mostly of non-metals, VASP's single points repeated 133 of r²SCAN+rVV10's barriers to 0.008 eV on average (1% of their mean size), and 159 reaction energies to 0.012 eV (1%). A finer k-mesh moved such values by under 0.01 eV on average (under 1%), and by 0.17 eV at most.", "Energies are electronic ones, extrapolated to no smearing, with no zero-point, thermal or entropy terms and no spin–orbit coupling. They hold for this slab and coverage, and the slab's size wasn't varied for this case."], "reacting_bonds": {"site_and_mechanism": "GeH₂C₄H₉ goes to a surface Si atom and H to the other", "bonds_to_form": ["Ge159–Si12", "H173–Si11"], "bonds_to_break": ["Ge159–H173"]}, "outcome": "One saddle was found on the path.", "values": [{"quantity": "barrier", "definition": "The energy of the saddle less that of the adsorbed complex. The path itself starts 0.13 eV above the latter, and no barrier between those two was calculated.", "eV": {"r²SCAN+rVV10": 0.31, "HSE06-D3(BJ)": 0.3, "rev-vdW-DF2": 0.3, "RPBE": 0.08, "ωB97M-V on a cluster": 0.4}, "agreement": "The slab's 3 methods with dispersion span 0.01 eV, or 3% of r²SCAN+rVV10's value.", "zero_point_term_to_add_eV": {"r²SCAN+rVV10": -0.05}}, {"quantity": "saddle's energy from the gas", "definition": "The energy of the saddle less that of the reactants apart. It's negative where the saddle lies below the gas's level.", "eV": {"r²SCAN+rVV10": -0.76, "HSE06-D3(BJ)": -0.94, "rev-vdW-DF2": -0.73, "RPBE": 0.23, "ωB97M-V on a cluster": -0.77}, "agreement": "The slab's 3 methods with dispersion agree on the sign, and span 0.21 eV, or 28% of r²SCAN+rVV10's value. RPBE, without dispersion, has the opposite sign to r²SCAN+rVV10."}, {"quantity": "reverse barrier", "definition": "The energy of the saddle less that of the path's end.", "eV": {"r²SCAN+rVV10": 1.66, "HSE06-D3(BJ)": 1.58, "rev-vdW-DF2": 1.48, "RPBE": 1.51, "ωB97M-V on a cluster": 1.71}, "agreement": "The slab's 3 methods with dispersion span 0.18 eV, or 11% of r²SCAN+rVV10's value.", "zero_point_term_to_add_eV": {"r²SCAN+rVV10": -0.06}}, {"quantity": "largest rise", "definition": "Each method's own largest rise from one state to a later one, between the reactants and the products, among the states that it calculated. In r²SCAN+rVV10 it's from the adsorbed complex to the saddle.", "eV": {"r²SCAN+rVV10": 0.31, "HSE06-D3(BJ)": 0.3, "rev-vdW-DF2": 0.3, "RPBE": 0.23, "ωB97M-V on a cluster": 0.4}, "agreement": "The slab's 3 methods with dispersion span 0.01 eV, or 3% of r²SCAN+rVV10's value.", "zero_point_term_to_add_eV": {"r²SCAN+rVV10": -0.05}}, {"quantity": "adsorption energy", "definition": "The energy of the adsorbed complex less that of the reactants apart. It's negative where the gas binds, before it reacts. Only places near the reacting sites were searched.", "eV": {"r²SCAN+rVV10": -1.07, "HSE06-D3(BJ)": -1.24, "rev-vdW-DF2": -1.02, "RPBE": 0.15, "ωB97M-V on a cluster": -1.17}, "agreement": "The slab's 3 methods with dispersion agree on the sign, and span 0.22 eV, or 21% of r²SCAN+rVV10's value. RPBE, without dispersion, has the opposite sign to r²SCAN+rVV10."}, {"quantity": "reaction energy", "definition": "The energy of the path's end less that of the reactants apart. It's negative where the step releases energy. The product is the minimum in which this path ends, and may not be the lowest.", "eV": {"r²SCAN+rVV10": -2.43, "HSE06-D3(BJ)": -2.52, "rev-vdW-DF2": -2.2, "RPBE": -1.29, "ωB97M-V on a cluster": -2.48}, "agreement": "The slab's 3 methods with dispersion agree on the sign, and span 0.32 eV, or 13% of r²SCAN+rVV10's value. RPBE, without dispersion, has the same sign as r²SCAN+rVV10."}, {"quantity": "reaction energy to the lowest product found", "definition": "The same equation's energy, to the lowest product of a separate search over sites and conformers, which a learned potential proposed and DFT relaxed. No path to that product was calculated. This case's series take this value. Its route or site, before it relaxed: GeH₂C₄H₉ goes to a surface Si atom and H to the other. In it Si11 is bonded to H173, Si27, Si23 and Si12; Si12 is bonded to Si28, Si24, Ge159 and Si11; Ge159 is bonded to H174, H175, C160 and Si12; H173 is bonded to Si11.", "eV": {"r²SCAN+rVV10": -2.83, "HSE06-D3(BJ)": -2.95, "rev-vdW-DF2": -2.6, "RPBE": -1.65}, "agreement": "The slab's 3 methods with dispersion agree on the sign, and span 0.35 eV, or 12% of r²SCAN+rVV10's value. RPBE, without dispersion, has the same sign as r²SCAN+rVV10."}], "rate_constants": {"about": "log₁₀ of rates in s⁻¹ over one saddle at one site, by harmonic transition-state theory. Each takes its method's energies, and r²SCAN+rVV10's quantum vibrations of the atoms that the zero-point terms cover, with those under 50 cm⁻¹ raised to that. The spread is that of the methods with dispersion. It isn't the whole error, since tunnelling, other paths, anharmonic motion and the other atoms' entropy are left out. None is given where a barrier is too low for the theory, or from a molecule that the method binds by under 3kT. They haven't been checked against measurements, and aren't rates of growth or etching.", "tables": [{"of": "From the adsorbed complex over the saddle. The molecule can desorb instead, so this doesn't rank gases by how readily they react.", "rates": [{"celsius": 400, "log10_per_second": {"r²SCAN+rVV10": 10.8, "HSE06-D3(BJ)": 10.8, "rev-vdW-DF2": 10.9, "RPBE": null, "ωB97M-V on a cluster": 10.1}, "spread_in_decades": 0.8}, {"celsius": 600, "log10_per_second": {"r²SCAN+rVV10": 11.3, "HSE06-D3(BJ)": 11.3, "rev-vdW-DF2": 11.3, "RPBE": null, "ωB97M-V on a cluster": 10.7}, "spread_in_decades": 0.6}, {"celsius": 800, "log10_per_second": {"r²SCAN+rVV10": 11.6, "HSE06-D3(BJ)": 11.6, "rev-vdW-DF2": 11.6, "RPBE": null, "ωB97M-V on a cluster": 11.2}, "spread_in_decades": 0.4}, {"celsius": 1000, "log10_per_second": {"r²SCAN+rVV10": 11.8, "HSE06-D3(BJ)": 11.8, "rev-vdW-DF2": 11.9, "RPBE": null, "ωB97M-V on a cluster": 11.4}, "spread_in_decades": 0.5}]}, {"of": "Backwards from the path's end over the saddle.", "rates": [{"celsius": 400, "log10_per_second": {"r²SCAN+rVV10": 0.9, "HSE06-D3(BJ)": 1.5, "rev-vdW-DF2": 2.3, "RPBE": 2.0, "ωB97M-V on a cluster": 0.5}, "spread_in_decades": 1.8}, {"celsius": 600, "log10_per_second": {"r²SCAN+rVV10": 3.7, "HSE06-D3(BJ)": 4.2, "rev-vdW-DF2": 4.8, "RPBE": 4.6, "ωB97M-V on a cluster": 3.4}, "spread_in_decades": 1.4}, {"celsius": 800, "log10_per_second": {"r²SCAN+rVV10": 5.5, "HSE06-D3(BJ)": 5.8, "rev-vdW-DF2": 6.3, "RPBE": 6.2, "ωB97M-V on a cluster": 5.2}, "spread_in_decades": 1.1}, {"celsius": 1000, "log10_per_second": {"r²SCAN+rVV10": 6.7, "HSE06-D3(BJ)": 7.0, "rev-vdW-DF2": 7.4, "RPBE": 7.3, "ωB97M-V on a cluster": 6.5}, "spread_in_decades": 0.9}]}]}, "notes": ["HSE06-D3(BJ)'s values, and those on a cluster that build on them, are less sure, since the program warned of the surface before the step (dispersion reference change)."], "states": {"about": "All of these are r²SCAN+rVV10's, unless a key names another method. An atom's number is its place in the cell, and a bonded neighbour is any atom within about 1.3 times the sum of the covalent radii, which at a saddle can be a mere contact. Energies count from the surface before the step, with any arriving gas far away. An imaginary wavenumber is from DFT's curvature along a direction that the optimiser's model gave, so its size is a lower limit. Stiff vibrations are the harmonic ones above 1300 cm⁻¹, of the atoms around the reacting bonds alone. Bader's charges are left out where their basins were doubtful, and on a slab with covalent bonds between like atoms, where their signs can mislead. Löwdin's are on another scale, and are too positive by the electrons that their orbitals miss, as their mean shows. A slab's gap and edges are those of the whole thin slab at its k-points, surface states and underside included, so they aren't the material's own. Those points omit Γ, so they can overstate even the slab's gap, and serve only to compare states. Where a molecule has no bound empty level, its LUMO is a state of its box. The dipole is the whole cell's, and is positive where its positive end is on top.", "in_order": [{"state": "the surface before the step", "is": "a minimum", "bonded_neighbours_Å": {"Si11": "Si12 2.30, Si27 2.38, Si23 2.38", "Si12": "Si11 2.30, Si28 2.33, Si24 2.33"}, "loewdin_charges_e": {"Si11": -0.08, "Si12": 0.24, "mean of all atoms": 0.04}, "gap_eV": {"r²SCAN+rVV10": 1.18, "HSE06-D3(BJ)": 1.57}, "band_edges_from_the_vacuum_eV": {"r²SCAN+rVV10": {"highest_filled": -6.08, "lowest_empty": -4.9}, "HSE06-D3(BJ)": {"highest_filled": -6.34, "lowest_empty": -4.77}}, "dipole_e_Å": -1.12}, {"state": "the arriving gas", "is": "a molecule of GeC₄H₁₂", "lengths_Å": {"Ge159–H173": 1.53}, "stiff_vibrations_per_cm": [1446, 2127, 2136, 2138, 3015, 3064], "bonded_neighbours_Å": {"Ge159": "H175 1.53, H173 1.53, H174 1.53, C160 1.96", "H173": "Ge159 1.53"}, "loewdin_charges_e": {"Ge159": 0.52, "H173": -0.05, "mean of all atoms": 0.03}, "homo_lumo_gap_eV": {"r²SCAN+rVV10": 7.05, "HSE06-D3(BJ)": 7.29}}, {"state": "the adsorbed complex", "is": "a minimum off the path, the lowest that was found with the gas whole, which may lie at another site", "energy_eV": -1.07, "lengths_Å": {"Ge159–H173": 1.72, "H173–Si11": 1.63, "Ge159–Cl154": 2.87}, "stiff_vibrations_per_cm": [1431, 1694, 2144, 2182, 3027, 3086], "bonded_neighbours_Å": {"Si11": "H173 1.63, Si27 2.36, Si23 2.36, Si12 2.40", "Cl154": "Si10 2.12", "Ge159": "H174 1.52, H175 1.52, H173 1.72, C160 1.94", "H173": "Si11 1.63, Ge159 1.72"}, "loewdin_charges_e": {"Si11": 0.23, "Cl154": -0.18, "Ge159": 0.67, "H173": -0.09, "mean of all atoms": 0.04}, "gap_eV": {"r²SCAN+rVV10": 1.39, "HSE06-D3(BJ)": 1.8}, "dipole_e_Å": -0.53}, {"state": "the path's start", "is": "a minimum", "energy_eV": -0.95, "lengths_Å": {"Ge159–Si12": 3.96, "H173–Si11": 1.69, "Ge159–H173": 1.67}}, {"state": "the saddle", "is": "a saddle", "energy_eV": -0.76, "lengths_Å": {"Ge159–Si12": 3.15, "H173–Si11": 1.58, "Ge159–H173": 1.86}, "angles_deg": {"H173–Ge159–Si12": 72, "Ge159–H173–Si11": 121}, "imaginary_wavenumber_per_cm": 71, "stiff_vibrations_per_cm": [1418, 1760, 2076, 2184, 2978, 3073], "bonded_neighbours_Å": {"Si11": "H173 1.58, Si27 2.36, Si23 2.36, Si12 2.39, Ge159 2.99", "Si12": "Si28 2.38, Si24 2.38, Si11 2.39", "Ge159": "H174 1.52, H175 1.54, H173 1.86, C160 1.95, Si11 2.99", "H173": "Si11 1.58, Ge159 1.86"}, "loewdin_charges_e": {"Si11": 0.22, "Si12": -0.2, "Ge159": 0.67, "H173": -0.05, "mean of all atoms": 0.04}, "gap_eV": {"r²SCAN+rVV10": 1.42, "HSE06-D3(BJ)": 1.81}, "dipole_e_Å": -0.53}, {"state": "the path's end", "is": "a minimum", "energy_eV": -2.43, "lengths_Å": {"Ge159–Si12": 2.43, "H173–Si11": 1.49, "Ge159–H173": 3.1}, "stiff_vibrations_per_cm": [1441, 2087, 2101, 2190, 2997, 3091], "bonded_neighbours_Å": {"Si11": "H173 1.49, Si23 2.34, Si27 2.34, Si12 2.42", "Si12": "Si28 2.38, Si24 2.39, Si11 2.42, Ge159 2.43", "Ge159": "H174 1.53, H175 1.54, C160 1.96, Si12 2.43", "H173": "Si11 1.49"}, "loewdin_charges_e": {"Si11": 0.17, "Si12": 0.02, "Ge159": 0.41, "H173": -0.03, "mean of all atoms": 0.04}, "gap_eV": {"r²SCAN+rVV10": 1.84, "HSE06-D3(BJ)": 2.31}, "dipole_e_Å": -0.83}]}, "structures": {"about": "Positions in Å of the reacting groups and the atoms that hold them, with the vacuum along +z. The slab is periodic in its plane, so two bonded atoms may be printed a cell apart. The minima and saddles are r²SCAN+rVV10's.", "the path's start": "Si11 8.67 7.70 14.81; Si12 11.02 7.70 15.31; Si23 7.79 5.76 13.79; Si24 11.41 5.87 13.82; Si27 7.81 9.62 13.74; Si28 11.42 9.51 13.81; Ge159 7.95 7.12 17.75; C160 8.26 8.55 19.01; C161 9.67 9.16 18.99; C162 9.70 10.37 19.92; H163 10.68 10.84 19.91; H164 8.97 11.13 19.62; H165 9.47 10.08 20.95; C166 10.74 8.16 19.39; H167 11.73 8.63 19.37; H168 10.57 7.78 20.40; H169 10.79 7.30 18.71; H170 9.88 9.51 17.97; H171 7.49 9.30 18.83; H172 8.05 8.10 19.99; H173 7.85 7.88 16.27; H174 9.07 6.12 17.53; H175 6.57 6.49 17.78", "the saddle": "Si11 8.61 7.70 14.84; Si12 10.97 7.70 15.23; Si23 7.79 5.76 13.76; Si24 11.42 5.85 13.81; Si27 7.80 9.62 13.74; Si28 11.43 9.53 13.79; Ge159 9.12 7.39 17.76; C160 10.24 8.67 18.72; C161 11.75 8.50 18.69; C162 12.38 9.49 19.67; H163 13.47 9.45 19.59; H164 12.06 10.51 19.48; H165 12.12 9.23 20.70; C166 12.17 7.07 19.01; H167 13.26 6.99 19.08; H168 11.75 6.75 19.97; H169 11.85 6.37 18.24; H170 12.10 8.74 17.68; H171 9.93 9.68 18.40; H172 9.85 8.53 19.74; H173 8.04 7.76 16.31; H174 9.54 5.95 17.52; H175 7.72 7.42 18.39", "the path's end": "Si11 8.34 7.67 14.94; Si12 10.75 7.72 15.15; Si23 7.78 5.76 13.72; Si24 11.42 5.82 13.86; Si27 7.78 9.61 13.74; Si28 11.40 9.58 13.82; Ge159 10.49 7.91 17.56; C160 11.70 8.55 18.96; C161 13.15 8.08 18.95; C162 13.93 8.73 20.10; H163 14.98 8.44 20.06; H164 13.87 9.82 20.05; H165 13.52 8.41 21.06; C166 13.25 6.56 19.01; H167 14.29 6.23 19.07; H168 12.72 6.18 19.89; H169 12.80 6.09 18.13; H170 13.59 8.43 18.01; H171 11.64 9.64 18.92; H172 11.20 8.23 19.88; H173 7.69 7.64 16.28; H174 9.90 6.53 17.89; H175 9.33 8.91 17.56"}, "run_times": ["relaxations with the learned potential PET-MAD and D3(BJ) (158 atoms): 107 s on 8 vCPUs (AMD EPYC).", "search for the step's paths with the learned potential PET-MAD and D3(BJ) (175 atoms): 2,526 s on 16 vCPUs (AMD EPYC).", "r²SCAN+rVV10 relaxation in our DFT code, with the learned potential PET-MAD choosing the steps, 7 runs (158 to 175 atoms): 75 to 233 s each on 16 vCPUs (AMD EPYC, Intel Xeon).", "r²SCAN+rVV10 single point in our DFT code, with a search for lower electronic states, 10 runs (158 to 175 atoms): 110 to 661 s each on 16 vCPUs (AMD EPYC, Intel Xeon).", "r²SCAN+rVV10 relaxation of a molecule in our DFT code, with the learned potential PET-MAD choosing the steps (17 atoms): 28 s on 8 vCPUs (AMD EPYC).", "r²SCAN+rVV10 single point of a molecule in our DFT code, with a search for lower electronic states (17 atoms): 31 s on 8 vCPUs (AMD EPYC).", "r²SCAN+rVV10 search for saddles and their ends in our DFT code, with the learned potential PET-MAD choosing the steps (175 atoms): 1,267 s on 16 vCPUs (AMD EPYC).", "rev-vdW-DF2 single point of a molecule in our DFT code, with a search for lower electronic states (17 atoms): 20 s on 8 vCPUs (AMD EPYC).", "RPBE single point of a molecule in our DFT code, with a search for lower electronic states (17 atoms): 12 s on 8 vCPUs (AMD EPYC).", "HSE06-D3(BJ) single point of a molecule in our DFT code, with a search for lower electronic states (17 atoms): 27 s on 8 vCPUs (AMD EPYC).", "rev-vdW-DF2 single point in our DFT code, with a search for lower electronic states, 2 runs (158 to 175 atoms): 73 to 291 s each on 16 vCPUs (AMD EPYC, Intel Xeon).", "RPBE single point in our DFT code, with a search for lower electronic states, 2 runs (158 to 175 atoms): 54 to 88 s each on 16 vCPUs (AMD EPYC).", "HSE06-D3(BJ) single point in our DFT code, with a search for lower electronic states (158 atoms): 26 s on one H200.", "rev-vdW-DF2 single points on 3 structures in our DFT code, with a search for lower electronic states (175 atoms): 366 s on 16 vCPUs (AMD EPYC).", "RPBE single points on 3 structures in our DFT code, with a search for lower electronic states (175 atoms): 200 s on 16 vCPUs (AMD EPYC).", "HSE06-D3(BJ) single points on 3 structures in our DFT code, with a search for lower electronic states (175 atoms): 79 s on one H200.", "r²SCAN+rVV10 force constants by finite differences in our DFT code, 4 runs (158 to 175 atoms): 426 to 1,139 s each on 16 vCPUs (AMD EPYC).", "r²SCAN+rVV10 force constants by finite differences in our DFT code (17 atoms): 189 s on 8 vCPUs (AMD EPYC).", "search for the lowest product with the learned potential PET-MAD and D3(BJ) (175 atoms): 538 s on 16 vCPUs (Intel Xeon).", "HSE06-D3(BJ) single point in our DFT code, with a search for lower electronic states (175 atoms): 778 s on 16 vCPUs (AMD EPYC).", "a run of our DFT code that needed more memory (175 atoms): 1,271 s on 16 vCPUs (Intel Xeon).", "ωB97M-V single point in our DFT code, with a search for lower electronic states (175 atoms): 1,742 s on 32 vCPUs (AMD EPYC).", "single points of a molecule or a capped cluster in HSE06-D3(BJ), ωB97M-V, r²SCAN+rVV10, in a triple-zeta basis, in our DFT code, 5 runs (17 to 38 atoms): 7 to 36 s each on 8 vCPUs (AMD EPYC)."]}